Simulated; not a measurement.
{"formula": "Hf3Ag4", "space_group": "I4/mmm", "property": "electric field gradients and quadrupole couplings", "method": {"name": "r²SCAN", "program": "dft", "known_error": "In our tests on 74 crystals, none a known magnet or with a U, 83 quadrupole couplings lay typically 10% from the measured ones, but small ones can be far off, and in four salts with nearly degenerate d orbitals Fe's Mössbauer splittings were mostly 1.6 to 3 times too large."}, "notes": ["The gradients are for atoms at rest. Vzz is the tensor's principal value of largest size. A coupling is the size of eQVzz/h, for the isotope's tabulated quadrupole moment Q (Stone, IAEA, INDC(NDS)-0833, 2021). A site's number counts its element's sites in the structure's order.", "Spin–orbit coupling is left out, which can move the gradients at and beside Hf. In our tests it moved some heavy elements' by next to nothing, and Bi's in Bi₂Se₃ by over half.", "The gradients are those of the magnetic state, whose order, uneven filling of the orbitals or slight distortion can give a site a gradient or an asymmetry that the structure's symmetry forbids. Where it makes a site's atoms differ, the largest is given. An NQR line leaves out the hyperfine field of that order, which would split it.", "The remaining notes are on the crystal's structure and ground state.", "r²SCAN can give a metal moments that are too large, or that the real one lacks, and can choose the wrong order."], "caution": "Some of these results are doubtful; see the notes after them.", "values": {"sites": {"Hf1": {"Vzz_1e21_V_per_m2": 11.5, "asymmetry": 0.0, "Vzz_axis": "along c (towards a neighbouring Ag)", "isotope": "177Hf", "quadrupole_coupling_size_MHz": 935, "highest_NQR_line_MHz": 200}, "Hf2": {"Vzz_1e21_V_per_m2": 13.4, "asymmetry": 0.0, "Vzz_axis": "along c (towards a neighbouring Ag)", "isotope": "177Hf", "quadrupole_coupling_size_MHz": 1094, "highest_NQR_line_MHz": 234}, "Ag1": {"Vzz_1e21_V_per_m2": -4.71, "asymmetry": 0.0}, "Ag2": {"Vzz_1e21_V_per_m2": 0.23, "asymmetry": 0.0}}}, "structure": {"cell": {"a": 3.462, "c": 22.101}, "sites": [["Hf", "2a", 0, 0, 0], ["Hf", "4e", 0, 0, 0.2916], ["Ag", "4e", 0, 0, 0.1363], ["Ag", "4e", 0, 0, 0.4299]], "relaxed_in": "r²SCAN", "starting_structure": "a calculated one, made by putting other elements into a structure from the Materials Project or the Crystallography Open Database and relaxing it with the learned potential PET-OMat"}, "ground_state": {"method": "r²SCAN", "program": "dft", "energy_above_hull_meV_per_atom": 27, "magnetic_order": "antiferromagnetic", "kind_of_order_is_decided_in_this_method": false}, "notes_on_the_results": {"notes": ["At Ag1 and Ag2, a coarser mesh of k-points may change the gradient by up to a quarter, or by 0.04 × 10²¹ V/m² where it is small.", "The remaining notes are on the crystal's structure and ground state.", "The magnetic order is undecided, since the lowest states are too close to rank with confidence."]}, "run_times": {"this_property": ["r²SCAN single point with electric field gradients, 2 runs (14 atoms, spin-polarised): 77 s (392 k-points) and 82 s (676 k-points) on 16 vCPUs (AMD EPYC)."]}}